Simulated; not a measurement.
{"formula": "InAsS3", "space_group": "Cmc2_1", "property": "effective masses", "method": {"name": "r²SCAN+rVV10 without spin–orbit coupling or phonons, as the bare bands' conductivity masses, averaged over each edge's carriers at 300 K", "program": "The DFT code and BoltzTraP2 26.3.1", "known_error": "In our tests against HSE06 with spin–orbit coupling, r²SCAN's mean masses were 8% off for the electrons of 12 semiconductors and 13% off for the holes of nine, which were mostly too light."}, "notes": ["The layers lie in the ac plane.", "A carrier's mass is the harmonic mean over directions.", "The distance to the next band is the least at one k-point, among the states within 0.1 eV of the edge.", "Spin–orbit coupling on its heavy atoms can change the masses markedly.", "Coordinates of k are in the reciprocal axes of the conventional cell.", "The remaining notes are on the crystal's structure and ground state.", "The gap in r²SCAN+rVV10 is typically 20 to 30% too narrow, by our tests."], "values": {"electron_mass_mₑ": 0.42, "electron_masses_by_direction_mₑ": {"along a": 0.17, "along b": 1.1, "along c": 1.8}, "electron_mass_within_layers_mₑ": 0.32, "electron_density_of_states_mass_mₑ": 0.77, "effective_density_of_conduction_states_at_300_K_per_cm3": 1.7e+19, "conduction_bottom_at": "Γ", "distance_to_the_next_conduction_band_eV": 0.24, "hole_mass_mₑ": 0.73, "hole_masses_by_direction_mₑ": {"along a": 0.35, "along c": 0.84, "along b": 14}, "hole_mass_within_layers_mₑ": 0.5, "hole_density_of_states_mass_mₑ": 2.0, "effective_density_of_valence_states_at_300_K_per_cm3": 6.8e+19, "valence_top_at": "near k = (0.2, 1, 0)", "distance_to_the_next_valence_band_eV": 0.54}, "structure": {"cell": {"a": 3.691, "b": 18.712, "c": 6.313}, "sites": [["In", "4a", 0, 0.164, 0], ["As", "4a", 0, 0.3546, 0.0009], ["S", "4a", 0, 0.0803, 0.3419], ["S", "4a", 0, 0.2505, 0.65], ["S", "4a", 0, 0.4136, 0.3225]], "relaxed_in": "r²SCAN+rVV10", "starting_structure": "a calculated one from the Alexandria database"}, "ground_state": {"method": "r²SCAN+rVV10", "program": "dft", "energy_above_hull_meV_per_atom": 40, "magnetic_order": "none"}, "run_times": {"this_property": ["r²SCAN+rVV10 single point with band energies (10 atoms, 40 k-points, bands at 62 k-points): 16 s on 4 vCPUs (AMD EPYC).", "r²SCAN+rVV10 single point with band energies, 5 runs (10 atoms, 40 k-points): from 14 s (bands at 265 k-points) to 27 s (bands at 320 k-points) on 16 vCPUs, summing to 1.8 min.", "BoltzTraP2, band interpolation and Boltzmann transport (10 atoms, 4 bands, 737 irreducible k-points): 44 s on 4 vCPUs (AMD EPYC).", "Together these used 33 vCPU-minutes."]}}